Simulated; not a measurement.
{"formula": "Nb2V3Ir", "space_group": "P6_3/mmc", "property": "electric field gradients and quadrupole couplings", "method": {"name": "r²SCAN", "program": "dft", "known_error": "These runs use's own PAW data, which differ from the ground state's."}, "notes": ["The gradients are for atoms at rest. Vzz is the tensor's principal value of largest size. A coupling is the size of eQVzz/h, for the isotope's tabulated quadrupole moment Q (Stone, IAEA, INDC(NDS)-0833, 2021).", "Spin–orbit coupling is left out, which can move the gradients at and beside Ir. In our tests it moved some heavy elements' by next to nothing, and Bi's in Bi₂Se₃ by over half."], "caution": "Some of these results are doubtful; see the notes after them.", "structure": {"cell": {"a": 5.01, "c": 8.39}, "sites": [["Nb", "4f", "1/3", "2/3", 0.0559], ["V", "6h", 0.8285, 0.657, 0.25], ["Ir", "2a", 0, 0, 0]], "relaxed_in": "r²SCAN", "starting_structure": "a guess, made by putting other elements into another crystal's structure, and relaxing or resizing it with learned potentials"}, "values": {"sites": {"Nb": {"Vzz_1e21_V_per_m2": -0.16, "asymmetry": 0.0, "isotope": "93Nb", "quadrupole_coupling_size_MHz": 1.22, "highest_NQR_line_MHz": 0.204}, "V": {"Vzz_1e21_V_per_m2": 2.7, "asymmetry": 1.0, "isotope": "51V", "quadrupole_coupling_size_MHz": 3.39, "highest_NQR_line_MHz": 0.65}, "Ir": {"Vzz_1e21_V_per_m2": -11.8, "asymmetry": 0.0, "Vzz_axis": "along c", "isotope": "191Ir", "quadrupole_coupling_size_MHz": 232, "highest_NQR_line_MHz": 116}}}, "ground_state": {"method": "r²SCAN", "program": "dft", "energy_above_hull_meV_per_atom": 27, "magnetic_order": "none"}, "notes_on_the_results": {"notes": ["By Löwdin's projections in the DFT code, Ir's d orbitals hold 7.84 electrons, and dxy + dx²−y² − (dxz + dyz)/2 − dz² is −0.06, with z along the axis of Vzz. These counts move charge from anions to cations, so they compare only between sites with like neighbours, and to about 0.03 electron. A positive imbalance makes Vzz more positive, but uneven p orbitals, which aren't counted, often outweigh it.", "The gradient at Ir is less sure than the known error says.", "At Nb and V, a coarser mesh of k-points may change the gradient by up to a quarter, or by 0.04 × 10²¹ V/m² where it is small.", "Where the asymmetry is near 1, Vzz's sign and axis say little."]}, "run_times": {"this_property": ["r²SCAN single point with electric field gradients (12 atoms, 1,352 k-points): 32 s on 4 vCPUs (Intel Xeon).", "r²SCAN single point with electric field gradients on a coarser k-mesh as a check (12 atoms, 600 k-points): 42 s on 4 vCPUs (Intel Xeon).", "r²SCAN single point (12 atoms, 600 k-points): 24 s on 4 vCPUs (AMD EPYC).", "Together these used 6.5 vCPU-minutes."]}}